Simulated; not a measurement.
{"material": "amorphous SiO₂/largely crystalline HfO₂ with an oxide layer of 75% Lu and 25% La", "family": "dipole layers between amorphous silica and largely crystalline hafnia", "design": {"dopant": "La", "codopant": "Lu", "share": 75}, "added_cations_1e14_per_cm2": {"La": 1.81, "Lu": 5.44}, "method": "Learned potentials made this structure. NEP89 quenched the two films, and PET-MAD relaxed them, and then, with every mass set to 25 u, melted the middle of the stack at 5000 K, held it at 3200 K for 4.5 ps, cooled it to 1400 K in 9 ps and then to 100 K, and relaxed it. r²SCAN at 500 eV (PAW, Γ point, dipole correction) then relaxed it for up to 12 steps, towards 0.12 eV/Å. Atoms tagged 0 stayed where the potentials put them, and those tagged 2 moved as one body. The undoped stacks' and crystalline oxides' values were calculated beforehand in the DFT code, with the same PAW files. A threshold shift is the vacuum step of a blank, which is the same stack with a layer of HfO₂, less this stack's.", "check_against_measurements": "This method missed its check: for six elements, differences between mean shifts were 0.32 V off, where 0.25 was allowed and predicting no change gives 0.44. That supports a large change's direction, and not its size. The other quantities are unchecked. No measured shift was compared for Lu.", "limits": "There is no silicon channel, gate metal or fixed charge, and the layer was put at the interface by hand. The potentials have no explicit long-range electrostatics. PET-MAD's energies favour large dipoles more than r²SCAN's do, so it probably exaggerates differences between layers. The slab's free faces can set its gap. The melt's height is fixed by an assumed volume for each oxide, which the added thickness mostly repeats.", "note": "This is one small glass. Its step scatters from glass to glass by 0.6 to 1.2 V, depending on the layer, so only the mean of many is a prediction. A state's shares are as the DFT code divides it among the atoms, and another division would give other shares.", "zero_of_the_shifts": "The blank only adds HfO₂ to HfO₂, which should shift nothing, yet its vacuum step lies 0.26 ± 0.05 V from that of the stack with no layer, for an unknown cause. So the zero of these shifts is unsure by about that much, and those from the blank were mostly more negative than the measured ones.", "threshold_shift_of_all_cells_V": {"mean": -0.294, "standard_error": 0.073, "cells": 128, "mean_from_the_stack_with_no_layer": -0.029}, "r2SCAN": {"vacuum_step_hafnia_less_silica_eV": -1.313, "slab_gap_eV": 3.235, "highest_filled_state_shares": {"O": 0.89, "Si": 0.01, "Hf": 0.01, "Lu": 0.1, "La": 0.0}, "lowest_empty_state_shares": {"O": 0.44, "Si": 0.0, "Hf": 0.56, "Lu": 0.0, "La": 0.0}, "threshold_shift_V": -0.236, "largest_force_left_eV_per_angstrom": 0.115, "dopants": {"La": {"effective_coordination_number": 5.32, "oxygen_bond_angstrom": 2.417, "share_of_its_oxygens_on_Si": 0.54, "share_of_its_oxygens_on_Hf": 0.46}, "Lu": {"effective_coordination_number": 5.42, "oxygen_bond_angstrom": 2.219, "share_of_its_oxygens_on_Si": 0.45, "share_of_its_oxygens_on_Hf": 0.62}}, "Si_O_Si_bridges": 40, "oxygens_on_one_Si": 15, "O_O_bonds": 0}, "structure_from_the_learned_potentials": {"cell_angstrom": [10.5, 10.5, 29.0], "elements": "O O Si O O O O O O O Si O O O Si Si O O Si Si O O Si Si O O Si O Si Si O Si Si Si Si Si O Si Si O Si O Si O O O O O Si O O O O O O Si O O O O O O O Si O O Si O O O O O Hf O O Hf O O O O O Hf Hf Hf O Hf O O O O Hf O O O Hf O O Hf Hf O O O O O O O Hf O O O Hf Hf Hf O O O O O O O O Hf O O O Hf Hf Hf O Hf O Hf O O Hf O O O O Hf Hf Hf O O O O O Lu Lu La O O O O O O Lu O La Lu Lu O Lu O", "tags": "01011101001011010000100101111100011100000000010100001111011111011111100021121221221111222221221111221121121221112112212122112112122221121122122111111111111111111111", "positions_angstrom": [[8.918, 8.432, 8.234], [3.15, 0.229, 12.072], [9.775, 1.052, 7.001], [8.067, 10.434, 9.963], [8.892, 8.23, 10.979], [5.598, 0.596, 10.936], [4.837, 8.443, 7.832], [8.879, 6.946, 13.318], [6.283, 1.078, 8.448], [0.777, 1.049, 6.413], [5.626, 7.652, 17.151], [5.702, 6.305, 5.404], [0.698, 0.347, 10.985], [4.878, 6.644, 9.855], [7.134, 6.383, 6.276], [1.722, 8.308, 14.332], [3.78, 4.45, 5.149], [2.109, 9.531, 5.288], [1.842, 8.138, 6.13], [5.511, 2.351, 7.802], [6.7, 7.01, 11.891], [2.535, 3.349, 7.103], [4.111, 5.93, 5.8], [8.788, 3.507, 10.359], [6.579, 3.515, 7.58], [0.48, 7.351, 14.829], [0.465, 1.436, 9.801], [1.449, 4.672, 14.484], [8.102, 7.93, 12.393], [8.236, 8.864, 9.644], [4.159, 5.885, 7.424], [8.142, 3.76, 7.302], [2.794, 3.078, 8.672], [1.529, 0.087, 12.38], [1.723, 4.227, 11.087], [10.297, 6.386, 15.984], [8.94, 2.442, 6.701], [2.239, 0.499, 5.986], [9.228, 8.556, 6.644], [8.087, 7.658, 5.874], [5.133, 6.892, 8.267], [8.111, 5.044, 6.277], [3.501, 2.99, 5.838], [4.367, 2.756, 8.871], [4.866, 2.257, 6.328], [10.359, 2.832, 10.423], [2.849, 6.98, 5.481], [8.778, 4.426, 11.637], [3.508, 9.333, 8.162], [3.264, 0.193, 7.268], [6.653, 6.576, 7.818], [2.259, 8.384, 7.699], [6.667, 8.422, 9.683], [2.385, 3.172, 12.033], [1.102, 1.088, 13.569], [4.275, 10.164, 11.075], [0.204, 7.961, 6.186], [2.305, 4.321, 9.586], [7.584, 2.377, 10.444], [4.776, 8.67, 11.589], [2.06, 7.911, 19.254], [1.267, 9.063, 12.941], [8.663, 4.085, 8.813], [6.873, 1.009, 9.978], [3.542, 9.822, 9.679], [6.616, 3.817, 17.233], [5.762, 7.655, 10.756], [1.903, 1.811, 9.169], [7.363, 9.146, 13.171], [9.102, 10.183, 6.391], [2.8, 1.732, 5.056], [9.939, 0.973, 8.62], [10.332, 8.041, 23.518], [5.043, 0.147, 20.271], [8.322, 2.774, 19.61], [6.831, 2.793, 23.52], [0.074, 1.541, 18.881], [1.584, 4.086, 23.892], [3.331, 1.318, 22.13], [4.092, 3.974, 15.137], [10.33, 9.293, 21.934], [3.331, 2.792, 23.518], [8.604, 8.992, 17.4], [10.471, 10.031, 19.608], [8.959, 9.48, 15.51], [0.279, 6.57, 18.864], [8.582, 1.648, 23.944], [3.331, 6.569, 22.132], [6.832, 6.568, 22.132], [8.58, 9.336, 23.892], [8.582, 5.456, 22.419], [10.458, 9.881, 17.599], [10.332, 6.57, 22.128], [1.58, 1.646, 23.942], [1.886, 1.888, 17.861], [10.11, 4.611, 18.653], [3.589, 3.076, 18.11], [10.292, 3.195, 19.956], [3.332, 8.042, 23.519], [5.081, 1.646, 23.944], [1.772, 10.431, 20.366], [9.349, 7.084, 17.12], [10.331, 1.319, 22.132], [5.559, 1.103, 16.302], [3.055, 1.653, 15.967], [5.082, 6.896, 23.944], [3.866, 10.316, 16.182], [6.83, 9.292, 21.936], [10.33, 4.043, 21.938], [8.65, 1.579, 14.977], [6.876, 7.64, 20.093], [4.922, 2.957, 16.604], [6.833, 8.041, 23.519], [0.595, 2.223, 16.362], [0.962, 5.475, 11.598], [5.077, 4.087, 23.893], [8.578, 4.088, 23.894], [4.48, 8.768, 17.649], [6.832, 1.319, 22.132], [2.935, 0.209, 18.1], [8.584, 6.896, 23.944], [5.081, 0.206, 22.419], [1.085, 6.162, 17.004], [8.142, 5.927, 20.263], [3.331, 4.042, 21.934], [3.909, 3.043, 20.126], [7.09, 0.88, 19.345], [1.58, 0.206, 22.417], [1.911, 2.794, 19.846], [5.081, 5.456, 22.42], [5.081, 9.336, 23.892], [8.58, 0.207, 22.419], [6.831, 4.041, 21.936], [4.843, 4.929, 20.256], [3.524, 9.462, 19.641], [1.579, 9.337, 23.89], [8.722, 0.246, 20.373], [9.62, 8.166, 19.385], [3.332, 9.291, 21.935], [10.332, 2.792, 23.52], [3.379, 6.36, 19.593], [1.58, 5.456, 22.42], [1.58, 6.896, 23.944], [4.816, 7.771, 20.203], [4.924, 9.772, 14.594], [6.356, 6.758, 18.331], [5.003, 6.717, 15.987], [2.934, 5.73, 15.772], [2.341, 2.892, 14.187], [8.856, 3.073, 16.626], [5.725, 2.474, 19.553], [9.509, 5.116, 15.391], [6.756, 8.551, 16.354], [7.159, 9.234, 19.01], [2.025, 9.51, 15.412], [7.898, 0.68, 17.584], [0.016, 0.379, 15.395], [1.57, 5.572, 20.268], [5.394, 7.72, 13.973], [7.164, 10.496, 15.018], [6.883, 4.369, 19.333], [3.011, 7.348, 14.216], [10.04, 5.265, 13.168], [3.52, 5.712, 17.86]]}, "structure_after_r2SCAN": {"cell_angstrom": [10.5, 10.5, 29.0], "elements": "O O Si O O O O O O O Si O O O Si Si O O Si Si O O Si Si O O Si O Si Si O Si Si Si Si Si O Si Si O Si O Si O O O O O Si O O O O O O Si O O O O O O O Si O O Si O O O O O Hf O O Hf O O O O O Hf Hf Hf O Hf O O O O Hf O O O Hf O O Hf Hf O O O O O O O Hf O O O Hf Hf Hf O O O O O O O O Hf O O O Hf Hf Hf O Hf O Hf O O Hf O O O O Hf Hf Hf O O O O O Lu Lu La O O O O O O Lu O La Lu Lu O Lu O", "tags": "01011101001011010000100101111100011100000000010100001111011111011111100021121221221111222221221111221121121221112112212122112112122221121122122111111111111111111111", "positions_angstrom": [[8.918, 8.432, 8.234], [3.144, 0.221, 12.065], [9.775, 1.052, 7.001], [8.063, 10.421, 9.957], [8.891, 8.194, 10.961], [5.587, 0.583, 10.925], [4.837, 8.443, 7.832], [8.823, 6.905, 13.308], [6.283, 1.078, 8.448], [0.777, 1.049, 6.413], [5.57, 7.571, 17.082], [5.702, 6.305, 5.404], [0.706, 0.299, 10.929], [4.872, 6.628, 9.846], [7.134, 6.383, 6.276], [1.707, 8.239, 14.241], [3.78, 4.45, 5.149], [2.109, 9.531, 5.288], [1.842, 8.138, 6.13], [5.511, 2.351, 7.802], [6.691, 6.962, 11.85], [2.535, 3.349, 7.103], [4.111, 5.93, 5.8], [8.781, 3.484, 10.348], [6.579, 3.515, 7.58], [0.444, 7.303, 14.732], [0.47, 1.428, 9.792], [1.403, 4.626, 14.413], [8.083, 7.892, 12.359], [8.232, 8.852, 9.642], [4.159, 5.885, 7.424], [8.142, 3.76, 7.302], [2.794, 3.078, 8.672], [1.522, 0.027, 12.322], [1.727, 4.236, 11.071], [10.262, 6.35, 15.896], [8.94, 2.442, 6.701], [2.239, 0.499, 5.986], [9.228, 8.556, 6.644], [8.087, 7.658, 5.874], [5.133, 6.892, 8.267], [8.111, 5.044, 6.277], [3.501, 2.99, 5.838], [4.367, 2.756, 8.871], [4.866, 2.257, 6.328], [10.345, 2.81, 10.421], [2.849, 6.98, 5.481], [8.755, 4.414, 11.616], [3.508, 9.333, 8.162], [3.264, 0.193, 7.268], [6.653, 6.576, 7.818], [2.259, 8.384, 7.699], [6.658, 8.419, 9.678], [2.374, 3.161, 12.003], [1.05, 1.014, 13.502], [4.269, 10.146, 11.073], [0.204, 7.961, 6.186], [2.311, 4.33, 9.575], [7.575, 2.362, 10.444], [4.763, 8.649, 11.574], [1.984, 7.847, 19.148], [1.28, 8.988, 12.84], [8.663, 4.085, 8.813], [6.868, 0.995, 9.977], [3.532, 9.816, 9.676], [6.541, 3.746, 17.147], [5.752, 7.643, 10.74], [1.903, 1.816, 9.161], [7.33, 9.119, 13.097], [9.102, 10.183, 6.391], [2.8, 1.732, 5.056], [9.939, 0.973, 8.62], [10.246, 7.997, 23.42], [4.946, 0.102, 20.181], [8.258, 2.733, 19.489], [6.746, 2.749, 23.422], [0.006, 1.496, 18.794], [1.499, 4.043, 23.794], [3.246, 1.274, 22.033], [4.028, 3.889, 15.068], [10.245, 9.249, 21.836], [3.246, 2.748, 23.42], [8.53, 8.938, 17.31], [10.386, 10.003, 19.508], [8.888, 9.416, 15.425], [0.199, 6.541, 18.768], [8.496, 1.604, 23.847], [3.246, 6.525, 22.035], [6.747, 6.524, 22.034], [8.495, 9.292, 23.794], [8.497, 5.412, 22.322], [10.397, 9.83, 17.503], [10.247, 6.526, 22.031], [1.495, 1.602, 23.845], [1.825, 1.818, 17.768], [10.053, 4.566, 18.531], [3.536, 2.981, 18.017], [10.224, 3.17, 19.852], [3.246, 7.998, 23.422], [4.996, 1.602, 23.846], [1.69, 10.383, 20.269], [9.319, 7.056, 17.027], [10.246, 1.275, 22.034], [5.502, 1.011, 16.251], [3.006, 1.557, 15.887], [4.997, 6.852, 23.846], [3.818, 10.226, 16.102], [6.745, 9.248, 21.838], [10.245, 3.999, 21.84], [8.607, 1.522, 14.887], [6.807, 7.608, 20.012], [4.867, 2.869, 16.525], [6.748, 7.997, 23.421], [0.556, 2.17, 16.256], [0.952, 5.483, 11.559], [4.992, 4.043, 23.795], [8.493, 4.044, 23.796], [4.418, 8.679, 17.562], [6.746, 1.275, 22.034], [2.871, 0.139, 18.011], [8.499, 6.852, 23.847], [4.996, 0.162, 22.321], [1.038, 6.119, 16.915], [8.091, 5.874, 20.185], [3.246, 3.998, 21.836], [3.836, 2.984, 20.031], [7.021, 0.838, 19.227], [1.495, 0.162, 22.319], [1.835, 2.77, 19.738], [4.996, 5.412, 22.322], [4.996, 9.292, 23.795], [8.495, 0.163, 22.321], [6.746, 3.997, 21.838], [4.768, 4.872, 20.169], [3.444, 9.405, 19.552], [1.494, 9.293, 23.792], [8.636, 0.204, 20.277], [9.519, 8.13, 19.292], [3.246, 9.247, 21.837], [10.246, 2.748, 23.422], [3.298, 6.302, 19.522], [1.495, 5.412, 22.322], [1.495, 6.852, 23.846], [4.742, 7.717, 20.113], [4.882, 9.687, 14.518], [6.314, 6.69, 18.263], [4.962, 6.614, 15.928], [2.9, 5.666, 15.713], [2.26, 2.818, 14.156], [8.803, 3.022, 16.54], [5.651, 2.424, 19.457], [9.457, 5.083, 15.32], [6.696, 8.46, 16.273], [7.062, 9.192, 18.914], [1.979, 9.437, 15.326], [7.849, 0.625, 17.482], [-0.034, 0.297, 15.325], [1.478, 5.531, 20.187], [5.401, 7.631, 13.937], [7.114, 10.461, 14.938], [6.803, 4.331, 19.241], [2.99, 7.272, 14.148], [10.026, 5.236, 13.132], [3.455, 5.626, 17.806]]}, "run_times": ["melt and quench of 2 cells with the learned potential PET-MAD, 64 runs (164 atoms): 2,063 to 4,478 s each on 4 vCPUs (AMD EPYC, Intel Xeon).", "r²SCAN relaxation, 128 runs (164 atoms): 134 to 1,118 s each on 16 vCPUs (AMD EPYC, Intel Xeon).", "HSE06 single point, 4 runs (164 atoms): 460 to 933 s each on 16 vCPUs (AMD EPYC, Intel Xeon)."]}